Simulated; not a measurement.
{"formula": "Rb3La2NpSe6", "space_group": "C2/m", "property": "relaxed structure and formation energy", "method": {"name": "r²SCAN+rVV10", "program": "dft", "known_error": "On compounds of Pa to Cm in our tests, with or without rVV10, it missed over 50 measured formation enthalpies by 0.07 to 0.08 eV per atom and 147 volumes by 2.2% on average."}, "notes": ["A learned potential took the relaxation's first steps, and DFT finished it. No distortion of lower symmetry was looked for, except any that an order of spins or orbitals brings, so the crystal may be unstable against one.", "The values with spin–orbit coupling rest on a further run, with no atom moved and the spins started along c. All the others leave it out. With Pa to Cm we haven't tested the coupling's effect on the formation energy against measurement, and it can differ much between functionals and between programs.", "The hull is built from a list of measured and predicted phases of these elements, in the same method. Most of those were relaxed by a learned potential and then loosely by DFT, which in a few left the potential's cell as it was.", "In our tests the cohesive energies of Th to Cm missed by up to 1 eV per atom.", "A label such as Rb1 counts that element's sites, in the structure's order.", "The formation energy is relative to bcc Rb, double hcp La, α-Np and trigonal Se.", "Our list of phases has no other structure of this formula, so none was compared.", "A partly filled 5f shell has several states in r²SCAN, and a calculation can end in one that is up to 0.1 eV per atom above the lowest, with another gap and another ranking of the magnetic orders.", "The moments on neptunium are the spins alone, without the orbital moment, which opposes the spin and is usually as large or larger. The real moments on neptunium, and their order, may be quite different, or they may vanish.", "Neptunium has no stable isotope, so this crystal is radioactive.", "With spin–orbit coupling a gap in r²SCAN+rVV10 is usually too narrow, so it needn't be nearer the real one than the gap without.", "r²SCAN+rVV10 can choose the wrong magnetic order, or give one to a crystal that really has none."], "caution": "Some of these results are doubtful; see the notes after them.", "values": {"formation_energy_eV_per_atom": -1.989, "energy_above_hull_meV_per_atom": 0, "cohesive_energy_eV_per_atom": 4.66, "band_gap_eV": 1.29, "gap_is_direct": false, "least_direct_gap_eV": 1.39, "density_g_per_cm3": 5.21, "volume_Å3_per_atom": 33.1, "magnetic_order": "ferromagnetic", "kind_of_order_is_decided_in_this_method": false, "net_moment_μB_per_formula_unit": 4.0, "formation_energy_with_spin_orbit_eV_per_atom": -1.972, "band_gap_with_spin_orbit_eV": 1.07, "dimensions_of_bonding": 3, "is_polar": false, "nearest_neighbours_Å": {"Np–Se": 2.97, "La–Se": 3.02, "Rb–Se": 3.44}, "neighbours": {"Rb1": "6 Se (4 at 3.44 and 2 at 3.48 Å) [RbSe₆ octahedron, angles 78 to 102°]", "Rb2": "6 Se (2 at 3.44, 2 at 3.45 and 2 at 3.47 Å) [RbSe₆ octahedron, angles 78 to 101°]", "La": "6 Se at 3.02 Å [LaSe₆ octahedron, angles 84 to 95°]", "Np": "6 Se at 2.97 Å [NpSe₆ octahedron, angles 86 to 94°]", "Se1": "1 Np at 2.97 Å, 2 La at 3.02 Å and 3 Rb (2 at 3.45 and 1 at 3.48 Å)", "Se2": "1 Np at 2.97 Å, 2 La at 3.02 Å and 3 Rb (2 at 3.44 and 1 at 3.47 Å)"}, "lowest_mixture_of_other_formulas": [{"formula": "RbLaSe2", "space_group": "R-3m", "share_of_atoms": 0.667, "formation_energy_eV_per_atom": -2.088, "structure_is_from": "the Materials Project"}, {"formula": "RbNpSe2", "space_group": "R-3m", "share_of_atoms": 0.333, "formation_energy_eV_per_atom": -1.794, "structure_is_from": "Alexandria"}], "energy_above_that_mixture_meV_per_atom": 0}, "structure": {"cell": {"a": 7.631, "b": 13.218, "c": 8.275, "beta": 107.91}, "sites": [["Rb", "2a", 0, 0, 0], ["Rb", "4g", 0, 0.3322, 0], ["La", "4h", 0, 0.1666, 0.5], ["Np", "2d", 0, 0.5, 0.5], ["Se", "4i", 0.2398, 0, 0.7037], ["Se", "8j", 0.2319, 0.3359, 0.7034]], "relaxed_in": "r²SCAN+rVV10", "before_relaxation": {"source": "a calculated one from the Alexandria database", "space_group": "C2/m", "cell": {"a": 7.677, "b": 13.297, "c": 8.388, "beta": 107.71}, "sites": [["Rb", "2a", 0, 0, 0], ["Rb", "4g", 0, 0.3317, 0], ["La", "4h", 0, 0.1658, 0.5], ["Np", "2d", 0, 0.5, 0.5], ["Se", "4i", 0.2408, 0, 0.7007], ["Se", "8j", 0.2298, 0.3371, 0.6995]]}}, "notes_on_the_results": {"notes": ["Through its 6 Se, La shares edges with 3 La and 3 Np. Through its 6 Se, Np shares edges with 6 La. That count leaves out Rb.", "The magnetic order is undecided, since the lowest states are too close to rank with confidence. The spins lie 7.6 Å or more apart and hardly couple, so they would be paramagnetic at all but the lowest temperatures.", "The gap depends on the order: in r²SCAN+rVV10 and on the same k-points, another state, with opposed spins and no net moment, has a gap that is 0.07 eV wider.", "The band gap is indirect, from Γ to the zone-boundary point k = (0, 1, 0). Both edges of the gap belong to the majority spin. The least direct gap within one spin lies at the zone-boundary point k = (0.5, 0.5, −0.5). r²SCAN puts the filled 5f levels of neptunium too high and the empty ones too low, so the real gap may be much wider than r²SCAN's. Here k is in the reciprocal axes of the conventional cell.", "A run with spin–orbit coupling can settle in several states, so it was started both afresh and from the saved density of a run without the coupling. The start from the density gives the values with the coupling, since it ended 5 meV per Np atom below the fresh start, which had a gap of 0.95 eV. These starts can't rule out a still lower state. Each run that read the density was on the DFT code, and its time includes a repeat of the run that saved it."]}, "run_times": {"relaxation_and_ground_state": ["The learned potential PET-OMat, first guess at the structure, which DFT may not use (12 atoms): 9 s on 4 vCPUs (AMD EPYC).", "r²SCAN+rVV10 single point, 6 runs (12 atoms, spin-polarised): from 33 s (3×3×3 k-mesh, light settings) to 2.5 min (3×3×3 k-mesh) on 4 vCPUs, summing to 5.6 min.", "r²SCAN+rVV10 single point, 7 runs (spin-polarised): from 34 s (24 atoms, 12 k-points, light settings) to 2.5 min (24 atoms, 50 k-points) on 16 vCPUs, summing to 6.6 min.", "r²SCAN+rVV10 relaxation, 2 runs (spin-polarised): 2.8 min (12 atoms, 3×3×3 k-mesh, 6 steps) and 3.3 min (24 atoms, 12 k-points, 2 steps) on 16 vCPUs (Intel Xeon).", "r²SCAN+rVV10 single point with band energies, 4 runs (12 atoms, spin-polarised): from 38 s (100 k-points, bands at 36 k-points) to 95 s (100 k-points, bands at 77 k-points) on 16 vCPUs, summing to 4.5 min.", "r²SCAN+rVV10+SOC single point with band energies, 4 runs (12 atoms, 3×3×3 k-mesh): from 5.5 min (bands at 13 k-points) to 20 min (with a search for the band edges over many further k-points) on 16 vCPUs (Intel Xeon), summing to 46 min.", "Together these used 17 vCPU-hours."]}}